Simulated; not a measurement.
{"formula": "Ba3Si4As6", "space_group": "P2_1/m", "property": "electric field gradients and quadrupole couplings", "method": {"name": "r²SCAN+rVV10", "program": "dft", "known_error": "In our tests on 74 crystals, 83 quadrupole couplings of various elements lay typically 10% from the measured ones, and within 25% four times in five, though small ones can be far off."}, "notes": ["The gradients are for atoms at rest. Vzz is the tensor's principal value of largest size. A coupling is the size of eQVzz/h, for the isotope's tabulated quadrupole moment Q (Stone, IAEA, INDC(NDS)-0833, 2021). A site's number counts its element's sites in the structure's order."], "caution": "Some of these results are doubtful; see the notes after them.", "values": {"sites": {"Ba1": {"Vzz_1e21_V_per_m2": 5.37, "asymmetry": 0.48, "isotope": "137Ba", "quadrupole_coupling_size_MHz": 30.6, "highest_NQR_line_MHz": 15.9}, "Ba2": {"Vzz_1e21_V_per_m2": 4.47, "asymmetry": 0.2, "isotope": "137Ba", "quadrupole_coupling_size_MHz": 25.5, "highest_NQR_line_MHz": 12.8}, "Ba3": {"Vzz_1e21_V_per_m2": 3.52, "asymmetry": 0.63, "isotope": "137Ba", "quadrupole_coupling_size_MHz": 20.1, "highest_NQR_line_MHz": 10.7}, "Si1": {"Vzz_1e21_V_per_m2": 0.88, "asymmetry": 0.72}, "Si2": {"Vzz_1e21_V_per_m2": 0.77, "asymmetry": 0.78}, "Si3": {"Vzz_1e21_V_per_m2": -1.88, "asymmetry": 0.07}, "As1": {"Vzz_1e21_V_per_m2": 16.7, "asymmetry": 0.89, "Vzz_axis": "along a", "isotope": "75As", "quadrupole_coupling_size_MHz": 126, "highest_NQR_line_MHz": 70.7}, "As2": {"Vzz_1e21_V_per_m2": -18.1, "asymmetry": 0.86, "Vzz_axis": "along b", "isotope": "75As", "quadrupole_coupling_size_MHz": 136, "highest_NQR_line_MHz": 75.9}, "As3": {"Vzz_1e21_V_per_m2": -17.4, "asymmetry": 0.47, "Vzz_axis": "at 89° to its shortest bond (to Si)", "isotope": "75As", "quadrupole_coupling_size_MHz": 131, "highest_NQR_line_MHz": 67.7}, "As4": {"Vzz_1e21_V_per_m2": -17.3, "asymmetry": 0.47, "Vzz_axis": "at 89° to its shortest bond (to Si)", "isotope": "75As", "quadrupole_coupling_size_MHz": 130, "highest_NQR_line_MHz": 67.6}}}, "structure": {"cell": {"a": 7.801, "b": 7.439, "c": 11.857, "beta": 99.47}, "sites": [["Ba", "2e", 0.0029, 0.25, 0.0123], ["Ba", "2e", 0.4128, 0.25, 0.6491], ["Ba", "2e", 0.908, 0.25, 0.6371], ["Si", "2e", 0.3219, 0.25, 0.2979], ["Si", "2e", 0.8273, 0.25, 0.2984], ["Si", "4f", 0.4779, 0.5802, 0.9128], ["As", "2e", 0.1055, 0.25, 0.4185], ["As", "2e", 0.6035, 0.25, 0.4173], ["As", "4f", 0.2006, 0.0056, 0.8193], ["As", "4f", 0.2909, 0.5054, 0.1803]], "relaxed_in": "r²SCAN+rVV10", "starting_structure": "a guess, made by putting other elements into another crystal's structure, and relaxing or resizing it with learned potentials"}, "ground_state": {"method": "r²SCAN+rVV10", "program": "dft", "energy_above_hull_meV_per_atom": 0, "magnetic_order": "none"}, "notes_on_the_results": {"notes": ["By Löwdin's projections, As2's p orbital along the axis of Vzz holds 1.54 electrons, and the two across it 1.15 each on average; As3's p orbital along the axis of Vzz holds 1.47 electrons, and the two across it 1.15 each on average; As4's p orbital along the axis of Vzz holds 1.47 electrons, and the two across it 1.15 each on average. These counts move charge from anions to cations, so they compare only between sites with like neighbours, and to about 0.03 electron. In our tests such counts followed large changes of a gradient, but not always those of about 10%.", "Where the asymmetry is near 1, Vzz's sign and axis say little.", "The remaining notes are on the crystal's structure and ground state.", "At its size, the gap in r²SCAN+rVV10 is typically 20 to 40% too narrow, by our tests, and can be under half the real one."]}, "run_times": {"this_property": ["r²SCAN+rVV10 single point with electric field gradients (26 atoms, 60 k-points): 19 s on 16 vCPUs (AMD EPYC).", "r²SCAN+rVV10 single point (26 atoms, 60 k-points): 44 s on 16 vCPUs (Intel Xeon).", "Together these used 17 vCPU-minutes."]}}